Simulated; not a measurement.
{"formula": "InVSbF6", "space_group": "P3", "property": "one free layer's structure and bands, and the energy to peel it off the crystal", "method": {"name": "r²SCAN+U+rVV10 (U = 1 eV on V)", "program": "dft", "known_error": "Layers with moments or a Hubbard U are all but untested against measurement, and in our tests of r²SCAN+rVV10 on others its exfoliation energies lay within the wide scatter of measurements for three crystals and 35% under the one measurement for a fourth, the gaps of 11 monolayers were on average a fifth narrower than tunnelling spectra give on a substrate (which itself narrows them), and the ionisation energies of three dichalcogenides were within 0.15 eV of the usual values on a substrate, so that with the narrow gaps their affinities came out 0.4 to 0.6 eV too large, while wide-gap BN's ionisation energy was 1.5 eV too small."}, "notes": ["A layer's two faces differ, and the crystal's layers all point one way, so the free layer's energy includes that of the field across it, which the crystal lacks.", "The layer is polar, so its ionisation energies and affinities are for its lower face and then its upper one, by the heights in its structure.", "The layer's gap and levels depend on the Hubbard U, and on the program: in our tests on three such layers, two programs' gaps differed by 0.03 to 0.5 eV.", "The layer's values leave out spin–orbit coupling, which can narrow a gap by several tenths of an eV, and move its edges, where they have Sb states.", "The free layer keeps the order of spins that it has within the crystal, and no other was tried.", "The layer was relaxed with about 14 Å of vacuum between its images, keeping its symmetry, and wasn't tested for distortions or unstable vibrations. Its cell is converged to about 0.3% by its stress, with any steps made between relaxations in fixed cells.", "The space group and the ground state are the bulk crystal's, as are the sizes of the errors in the later notes, though their warnings about the method hold for the layer too.", "The remaining notes are on the crystal's structure and ground state.", "In our tests on five chlorides and bromides, the gap in r²SCAN with a U was up to 1.5 eV too narrow. We have tested no fluoride, whose gap may be several eV too narrow.", "With spin–orbit coupling a gap in r²SCAN+U+rVV10 is usually too narrow, so it needn't be nearer the real one than the gap without.", "r²SCAN+U+rVV10 can choose the wrong magnetic order, or give one to a crystal that really has none."], "caution": "Some of these results are doubtful; see the notes after them.", "structure": {"free_layer": {"layer_group_in_its_standard_setting": "p3", "cell": {"a": 5.786, "b": 5.786, "gamma": 120.0}, "columns": ["element", "x", "y", "height_Å", "moment_within_its_sphere_μB"], "atoms": [["In", 0.0, 0.0, -1.761, 0.0], ["V", 0.6667, 0.3333, 0.809, 2.25], ["Sb", 0.3333, 0.6667, 0.533, 0.0], ["F", 0.329, 0.0758, -0.246, 0.01], ["F", 0.7468, 0.671, -0.246, 0.01], ["F", 0.9242, 0.2532, -0.246, 0.01], ["F", 0.0343, 0.5901, 1.761, 0.01], ["F", 0.4098, 0.4442, 1.761, 0.01], ["F", 0.5558, 0.9657, 1.761, 0.01]], "relaxed_in": "r²SCAN+U+rVV10 (U = 1 eV on V)"}, "bulk_crystal": {"cell": {"a": 5.854, "c": 4.896}, "sites": [["In", "1a", 0, 0, 0], ["V", "1b", "1/3", "2/3", 0.5442], ["Sb", "1c", "2/3", "1/3", 0.4582], ["F", "3d", 0.0687, 0.7336, 0.3378], ["F", "3d", 0.4564, 0.0412, 0.7321]], "relaxed_in": "r²SCAN+U+rVV10 (U = 1 eV on V)", "starting_structure": "a calculated one from the Alexandria database"}}, "values": {"exfoliation_energy_meV_per_Å2": 14.7, "exfoliation_energy_meV_per_atom": 48, "exfoliation_energy_without_relaxing_the_layer_meV_per_Å2": 25.5, "layer_band_gap_eV": 2.15, "layer_gap_is_direct": true, "layer_valence_top_at": "M", "layer_conduction_bottom_at": "M", "layer_ionisation_energy_eV": [4.31, 5.51], "layer_electron_affinity_eV": [2.17, 3.36], "layer_step_in_vacuum_level_eV": 1.19, "layer_magnetic_order": "ferromagnetic", "layer_net_moment_μB_per_formula_unit": 3.0, "layer_thickness_between_outermost_nuclei_Å": 3.52, "layer_strain_when_freed_percent": -1.2, "layer_spacing_in_the_crystal_Å": 4.9, "shortest_contact_between_layers_Å": 2.88}, "ground_state": {"method": "r²SCAN+U+rVV10", "program": "dft", "energy_above_hull_meV_per_atom": 248, "magnetic_order": "ferromagnetic", "kind_of_order_is_decided_in_this_method": false}, "notes_on_the_results": {"notes": ["Where the edges lie is less sure than the gap, since other valleys may come close.", "The layer's gap in HSE06 isn't given, since that is set up only for a layer with a gap of its own whose two faces' vacuum levels differ by under 0.5 eV.", "In the DFT code's r²SCAN+U+rVV10, with no dipole correction, the layer's gap is 2.16 eV with spin–orbit coupling and 2.20 eV without. Without the dipole correction, the field of the layer's images can move both these results, so neither can be set against the 2.15 eV that it has with that correction. The run with the coupling was started with the spins along the layer's normal.", "The gap with spin–orbit coupling isn't given as a value, since its run lacks a dipole correction.", "The shortest contact between the crystal's layers is In–F, which may be partly a chemical bond, unlike those in the van der Waals crystals of our tests.", "The remaining notes are on the crystal's structure and ground state.", "The magnetic order is undecided, since the lowest states are too close to rank with confidence.", "The gap depends on the order: in r²SCAN+U+rVV10 and on the same k-points, another state, with opposed spins and no net moment, has a gap that is 0.11 eV wider."]}, "run_times": {"this_property": ["r²SCAN+U+rVV10 single point, 9 runs (9 atoms, spin-polarised): from 12 s to 41 s (both of those: 96 k-points) on 4 vCPUs (AMD EPYC), summing to 4.0 min.", "r²SCAN+U+rVV10 single point (9 atoms, 96 k-points, spin-polarised): 12 s on 16 vCPUs (AMD EPYC).", "r²SCAN+U+rVV10 relaxation in a fixed cell, 3 runs (9 atoms, 16 k-points, spin-polarised, cell with vacuum): from 12 s (6 steps) to 15 s (8 steps) on 16 vCPUs (AMD EPYC), summing to 41 s.", "r²SCAN+U+rVV10 single point with band energies, 4 runs (9 atoms, 16 k-points, spin-polarised, cell with vacuum): from 11 s (bands at 20 k-points) to 22 s (bands at 29 k-points) on 16 vCPUs (AMD EPYC), summing to 72 s.", "r²SCAN+U+rVV10 single point with band energies (9 atoms, 12 k-points, bands at 12 k-points, spin-polarised, cell with vacuum): 18 s on 4 vCPUs (AMD EPYC).", "r²SCAN+U+rVV10+SOC single point with band energies (9 atoms, 12 k-points, bands at 12 k-points, cell with vacuum): 51 s on 16 vCPUs (AMD EPYC).", "Together these used 64 vCPU-minutes."]}}